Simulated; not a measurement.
{"step": "Al(CH3)I* → Al(CH3)* + I*", "face": "Al₃Sc(111)", "about": "Part of a network of reactions for the thermal atomic layer deposition of Al3Sc on itself. The slab was cut from the crystal at rev-vdW-DF2's lattice (a = 4.094 Å), and is 7.3 Å thick, with its lowest 50% of atoms held and Al and Sc outermost. In rev-vdW-DF2 it had the lowest surface energy of 9 endings of 5 low-index faces that aren't polar, each in its smallest cell, at chemical potentials midway between those of the film's equilibria with its two neighbouring solids. In rev-vdW-DF2's tests of this slab with Cl, CO and an adatom, a finer k-mesh than the energies' moved an energy of adsorption by up to 0.03 eV (2.3%), a wider cell (where the site was the same) by 0.04 eV (2.8%), and more held layers by 0.11 eV (7.6%), where the percentages are of those energies' mean size.", "method": "Plane-wave PAW DFT in our DFT code. rev-vdW-DF2 made the structures and vibrations, from starts that learned potentials proposed, and r²SCAN+rVV10, optB88-vdW and RPBE are single points on those structures. optB88-vdW is close kin to rev-vdW-DF2, so their agreement shows little, and RPBE has no dispersion, so it binds large fragments too weakly. A star marks what is adsorbed. Each fragment is alone in its cell on a clean face, where a film that grows is crowded and rough. Energies are electronic, with no zero-point energy unless they say so. The slab is Al48Sc16, with its lowest 32 atoms held, in a cell of 1.16 nm² by 25 Å, with a dipole correction. Its k-mesh is 2×2 shifted for structures and 3×3 shifted for energies, which are extrapolated from a Gaussian smearing of 0.2 eV. Each energy had a search for lower electronic states. rev-vdW-DF2's also tested for a magnet, and the other methods have spin only where it found one. Wavenumbers are with the slab held still, so by the reduced mass the stretch of a bond to one of its atoms is too low, by up to about half where that atom is much the lighter. Reactants and products are each at their lowest found, and apart, from runs that aren't among those timed here. Atoms count as bonded within 1.22 times the sum of their covalent radii plus 0.1 Å, and hollows of different stacking aren't told apart.", "search": "The learned potential PET-MAD began 18 scans and 40 guesses with the bonds half made, and refined the lowest, which it also tried at 24 other places. Another learned potential climbed from 32 copies of the lowest tops. DFT tried 3 of the lowest paths, and a lower one may exist. Moves between sites and conformers are taken to be faster than the step. One calculator jumped between all these structures, which is the likely cause of any warning on its trajectory's energy.", "known_errors": ["Against 15 barriers of small molecules on Ru, Rh, Ir and NiAl, derived from measurements (three are those of functionals that match molecular beams, one of them RPBE), the mean absolute error was 0.41 eV (46% of the mean size) in rev-vdW-DF2, 0.50 (55%) in r²SCAN+rVV10, 0.35 (39%) in optB88-vdW and 0.16 (18%) in RPBE. On average rev-vdW-DF2 put the 7 from the gas 0.56 eV (77%) too low, the 5 splittings on the surface 0.29 eV (31%) too low and the 3 recombinations 0.28 eV (22%) too high. In rev-vdW-DF2, 29 differences between them of over 0.2 eV (0.87 on average) were 58% off, and 86% had the right sign. So rev-vdW-DF2 missed our pass mark (0.2 eV and 25%, with differences under 50% off and 85% right in sign). RPBE met it. Trends between faces are barely tested. No measured case had a halogen, a precursor or a large ligand, or was on Mo or a silicide.", "In all 26 whole reactions that were checked against tabulated enthalpies (of metal halides, carbonyls and RuO₄), all four methods put the way from the gaseous precursor to the film too far uphill, by a mean 1.6 to 1.9 eV a molecule (47% to 57% of the mean size). Their spread doesn't show this error, and how it's shared among the steps is unknown.", "A random 162 steps were searched again on PET-MAD alone, about three times as hard and from another seed. In rev-vdW-DF2 its top was over 0.1 eV lower (about 14% of a typical barrier) in 24, and that much higher in 11. Only 10 of the lower ones were converged saddles that lead to the products, and those were at most 0.5 eV lower.", "As a test of the program alone, VASP made r²SCAN+rVV10 single points on the same structures for 1099 steps of smaller fragments without spin. Its barriers differed from our DFT code's by a mean 0.004 eV (0.6% of their mean size), and by at most 0.03."], "outcome": "The top is a saddle that was converged on DFT's forces, with a negative curvature along its mode. DFT relaxations from its two sides gave the structures before and after it. Those could stop at 0.05 eV/Å, so either may be a shelf and no true minimum.", "top_above_the_reactants_eV": {"rev-vdW-DF2": 0.05, "r²SCAN+rVV10": 0.05, "optB88-vdW": 0.07, "RPBE": 0.07, "range": "0.02 eV, of values near zero (0.02 eV without RPBE)"}, "reaction_energy_eV": {"rev-vdW-DF2": -0.13, "r²SCAN+rVV10": -0.2, "optB88-vdW": -0.11, "RPBE": -0.1, "range": "0.10 eV, 74% of their mean size (0.09 eV without RPBE)", "signs": "agree"}, "rates": {"about": "By transition-state theory, at kT/h over the highest in free energy of the top and the two sides, with no tunnelling, diffusion or count of equivalent paths. Where two fragments meet, a constant is per site, and is to be multiplied by both coverages. The adsorbate's atoms vibrate harmonically on a rigid slab, with imaginary modes and those under 50 cm⁻¹ raised to that, which understates the entropy of what is loosely bound.", "°C": [200, 300, 400], "forward": {"rev-vdW-DF2_zero_point_change_to_the_top_eV": -0.01, "rev-vdW-DF2_prefactor_over_the_top_at_300_°C_per_s": "3.5e+12", "log10_rate_constant_per_s": {"rev-vdW-DF2": [12.1, 12.2, 12.2], "r²SCAN+rVV10": [12.1, 12.2, 12.2], "optB88-vdW": [11.9, 12.0, 12.1], "RPBE": [11.8, 12.0, 12.1], "range": [0.3, 0.2, 0.1], "range_without_RPBE": [0.2, 0.2, 0.1]}}, "backward": {"rev-vdW-DF2_zero_point_change_to_the_top_eV": -0.01, "rev-vdW-DF2_prefactor_over_the_top_at_300_°C_per_s": "1.7e+12", "log10_rate_constant_per_s": {"rev-vdW-DF2": [10.3, 10.7, 10.9], "r²SCAN+rVV10": [9.6, 10.1, 10.4], "optB88-vdW": [10.4, 10.7, 10.9], "RPBE": [10.4, 10.7, 11.0], "range": [0.8, 0.6, 0.6], "range_without_RPBE": [0.8, 0.6, 0.5]}}}, "in_rev-vdW-DF2": {"apart": {"Al(CH3)I*": "Al to 2 Al and 1 Sc; I to 1 Sc", "Al(CH3)*": "Al to 3 Al", "I*": "I to 2 Al and 1 Sc"}, "along_the_path": {"before": {"eV_against_the_top_on_the_structures_mesh": -0.09, "parting_Al1–I6_Å": 2.72, "bonded": "Al to 2 Al and 1 Sc; I to 1 Sc"}, "top": {"eV_against_the_top_on_the_structures_mesh": 0.0, "parting_Al1–I6_Å": 3.12, "bonded": "Al to 3 Al and 1 Sc; I to 1 Sc"}, "after": {"eV_against_the_top_on_the_structures_mesh": -0.16, "parting_Al1–I6_Å": 4.34, "bonded": "Al to 3 Al; I to 2 Al and 1 Sc"}}, "at_the_top": {"bonds_to_the_slab_Å": {"Al1–Al(s)": [2.58, 2.63, 3.1], "Al1–Sc(s)": [3.18], "I6–Sc(s)": [2.89]}, "own_bonds_Å": {"Al1–C2": 1.97, "C2–H3": 1.1, "C2–H4": 1.1, "C2–H5": 1.1, "Al1–I6": 3.12}, "bader_charge_e": -0.52, "bader_charges_e": {"Al1": 0.78, "C2": -0.72, "H3": 0.01, "H4": 0.01, "H5": 0.01, "I6": -0.61}, "work_function_eV": {"clean": 4.43, "with_it": 4.46}, "d_band_centre_of_the_bonded_atoms_when_clean_eV": 1.95, "largest_move_of_a_slab_atom_Å": 0.26, "wavenumbers_cm-1": "63i 26 34 66 99 109 117 162 202 620 632 651 1157 1393 1394 2935 3018 3022", "structure_Å": "Al1 0.00 0.00 1.89; C2 -0.59 0.36 3.73; H3 -0.41 -0.52 4.38; H4 -1.67 0.59 3.74; H5 -0.04 1.22 4.15; I6 2.97 -0.61 2.63; Sc(s) 2.13 -1.38 -0.03; Al(s) -0.77 -1.54 -0.09; Al(s) -2.19 1.07 -0.02; Al(s) 0.78 1.21 -0.24"}}, "run_times": ["a search for a fragment's poses with the learned potential PET-MAD (70 atoms): 486 s on 16 vCPUs (AMD EPYC).", "a search for a step's saddles with the learned potential PET-MAD (70 atoms): 824 s on 16 vCPUs (AMD EPYC).", "rev-vdW-DF2 search for a saddle and its ends in our DFT code, with the learned potential PET-MAD choosing the steps, 2 runs (70 atoms): 316 to 538 s each on 16 vCPUs (AMD EPYC).", "rev-vdW-DF2 relaxation of a slab in our DFT code (64 atoms): 17 s on 16 vCPUs (AMD EPYC).", "rev-vdW-DF2 single point on a slab in our DFT code, with a search for lower electronic states, 3 runs (64 to 70 atoms): 14 to 164 s each on 16 vCPUs (AMD EPYC).", "r²SCAN+rVV10 single point on a slab in our DFT code, with a search for lower electronic states, 2 runs (64 to 70 atoms): 59 to 112 s each on 16 vCPUs (AMD EPYC).", "optB88-vdW single point on a slab in our DFT code, with a search for lower electronic states, 2 runs (64 to 70 atoms): 23 to 52 s each on 16 vCPUs (AMD EPYC).", "RPBE single point on a slab in our DFT code, with a search for lower electronic states, 2 runs (64 to 70 atoms): 12 to 31 s each on 16 vCPUs (AMD EPYC).", "searches for saddles and their ends with a learned potential, and not DFT (70 atoms): 17 s on one shared H100.", "rev-vdW-DF2 force constants of an adsorbate by finite differences in our DFT code (70 atoms): 466 s on 16 vCPUs (AMD EPYC)."]}